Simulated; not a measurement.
{"formula": "C8H16MnN8O6", "space_group": "P2_1/c", "property": "effective masses", "method": {"name": "r²SCAN+rVV10 without spin–orbit coupling or phonons, as the bare bands' conductivity masses, averaged over each edge's carriers at 300 K", "program": "The DFT code and BoltzTraP2 26.3.1"}, "notes": ["A carrier's mass is the harmonic mean over directions.", "The distance to the next band is the least at one k-point, among the states within 0.1 eV of the edge.", "A density-of-states mass is that of one band with both spins which would hold as many carriers.", "The moments are held in their order, which a real crystal may have lost at 300 K. Another order, even of nearly the same energy, can halve or double a heavy mass.", "Values are capped at 50 mₑ. A heavier mass is only rough, and the interpolation's noise can make it far too light.", "Coordinates of k are in the reciprocal axes of the conventional cell.", "The remaining notes are on the crystal's structure and ground state.", "Without a U, the gap in r²SCAN+rVV10 of a compound with moments on an open d shell can be several times too narrow.", "r²SCAN+rVV10 can choose the wrong magnetic order, or give one to a crystal that really has none."], "caution": "Some of these results are doubtful; see the notes after them.", "values": {"electron_mass_mₑ": 6.2, "electron_masses_by_direction_mₑ": {"at 6° from a": 2.9, "along b": 12, "at 6° from the normal to the ab plane": 20}, "electron_density_of_states_mass_mₑ": 5.1, "effective_density_of_conduction_states_at_300_K_per_cm3": 2.9e+20, "conduction_bottom_at": "zone-boundary point k = (0.5, 0, 0)", "distance_to_the_next_conduction_band_of_its_spin_eV": 0.0, "distance_to_the_conduction_bottom_of_the_other_spin_eV": 0.0, "hole_mass_mₑ": "over 50", "hole_masses_by_direction_mₑ": {"along a": 41, "along b": "over 50", "normal to the ab plane": "over 50"}, "hole_density_of_states_mass_mₑ": 14, "effective_density_of_valence_states_at_300_K_per_cm3": 1.3e+21, "valence_top_at": "Γ", "distance_to_the_next_valence_band_of_its_spin_eV": 0.0, "distance_to_the_valence_top_of_the_other_spin_eV": 1.26}, "structure": {"cell": {"a": 4.907, "b": 13.444, "c": 11.771, "beta": 108.7}, "sites": [["Mn", "2a", 0, 0, 0], ["C", "4e", 0.1964, 0.1219, 0.6177], ["C", "4e", 0.3492, 0.0595, 0.5573], ["C", "4e", 0.4258, 0.538, 0.096], ["C", "4e", 0.4251, 0.0967, 0.4606], ["O", "4e", 0.1324, 0.5591, 0.3515], ["O", "4e", 0.3086, 0.595, 0.6203], ["O", "4e", 0.3302, 0.1143, 0.0168], ["N", "4e", 0.0403, 0.6703, 0.7693], ["N", "4e", 0.0195, 0.2484, 0.6771], ["N", "4e", 0.068, 0.0897, 0.6955], ["N", "4e", 0.1671, 0.2208, 0.6051], ["H", "4e", 0.0588, 0.6269, 0.3233], ["H", "4e", 0.0943, 0.511, 0.2828], ["H", "4e", 0.2441, 0.6388, 0.6742], ["H", "4e", 0.279, 0.1799, 0.0455], ["H", "4e", 0.372, 0.5671, 0.1719], ["H", "4e", 0.3636, 0.1719, 0.4291], ["H", "4e", 0.4664, 0.6233, 0.5979], ["H", "4e", 0.5148, 0.0933, 0.0754]], "relaxed_in": "r²SCAN+rVV10", "starting_structure": "a measured one from the Crystallography Open Database"}, "ground_state": {"method": "r²SCAN+rVV10", "program": "dft", "energy_above_hull_meV_per_atom": 189, "magnetic_order": "ferromagnetic", "kind_of_order_is_decided_in_this_method": false}, "notes_on_the_results": {"notes": ["Holes, whose edge lies at Γ: 41.0 mₑ along a, 1500 along b and 2200 normal to the ab plane, with a harmonic mean of 120. Their density-of-states mass, that of one band with both spins which would hold as many carriers as all their valleys do, is 14.1 mₑ. Two bands of one spin meet at the edge, to within 5 meV. The other spin's edge lies about 1.26 eV lower.", "The gap of these bands, 2.22 eV, is well under HSE06's, 4.04, so their edges may be other states than the real ones, or have other shapes.", "The remaining notes are on the crystal's structure and ground state.", "Its volume ends 5% smaller than in the measured structure from which it began. The calculation leaves out thermal and zero-point expansion.", "The magnetic order is undecided, since the lowest states are too close to rank with confidence."], "on_the_method": {"known_error": "We have no test on magnets or on crystals of molecules or on bands as narrow as its electrons' and holes', whose masses depend strongly on the functional, and whose real carriers often hop as small polarons."}}, "run_times": {"this_property": ["r²SCAN+rVV10 single point with band energies, 5 runs (78 atoms, 56 k-points, spin-polarised): from 34 s (bands at 33 k-points) to 9.3 min (bands at 320 k-points) on 16 vCPUs, summing to 18 min.", "BoltzTraP2, band interpolation and Boltzmann transport (78 atoms, 8 bands, 134 irreducible k-points): 3 s on 4 vCPUs (AMD EPYC).", "Together these used 4.8 vCPU-hours."]}}